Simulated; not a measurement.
{"material": "Cu(111) on Ta-ended TaN(0001) (ε-TaN structure)", "family": "metal films on conducting carbides and nitrides", "design": {"metal": "Cu(111)", "substrate": "epsilon-TaN(0001):Ta"}, "interface": "Cu(111) on Ta-ended TaN(0001) (ε-TaN structure)", "metal_structure": "fcc", "model": "A clean film on a clean face, at 0 K. It is strained to a common cell with at least six of its atoms to a layer, and never to a smaller one or a multiple of that, even where the two lattices match, so it usually meets the face at many different sites. The work of adhesion is the work to part them, or twice the metal's surface energy if that is less. The contact angle follows from it by the Young–Dupré equation.", "method": "r²SCAN+rVV10 with PAW at 450 eV, in the DFT code. The learned potential PET-MAD searched for the face's reconstruction and the film's placing, and DFT relaxed the lowest that it found, with the ceramic's lower half held and the film's outer layers rigid. There is no dipole correction. Each material's crystal and surface energy, and an insulator's band edges, were calculated once beforehand, and aren't among this design's timed runs.", "check_against_measurements": {"summary": "The work of adhesion was compared with published wetting, mostly read at second hand (Samsonov 1980, Xiao 1996, Nicholas 1998, Frage 2002, and others). Nearly all is of liquid drops, whose works were divided by 0.78, the median ratio of the liquids' measured tensions to the calculated surface energies. Only six pairs on these crystals were scored, too few for a verdict. Changes between Ag, Cu, Co and Ni on TiN were 0.89 J/m² off, against 1.68 for predicting none. The one change of substrate was 2.7 J/m² off, against a single doubtful angle for Co on ZrN, so the least change is supported only for a change of metal. On TiN and TiC, Ag, Cu, Co and Sn came out 0.5 to 1.2 J/m² too high. Pairs that reacted in the laboratory or were disputed were left out, though some are allowed here, such as Co on TiC. The angle was not scored, and the height is unchecked. Those six are all on the rock salt structure. Two that were found later, Cu on Mo₂C and Ag on Ti₂SnC, were missed by 0.1 and 0.2 J/m². The second was calculated to wet fully, so its value is just twice silver's surface energy. The other structures are unchecked, as are films of Sb, Bi and compounds.", "properties": {"work of adhesion": {"bar": "missed, with an error in a change of 1.30 J/m² where at most 0.45 was allowed, on 4 independent changes where 8 were needed", "least_change_taken_as_resolved": "1.5 J/m²"}}}, "warnings": ["This face's ending names its highest atoms, or an ionic crystal's highest cation, which needn't make up its whole outer plane."], "caution": "Some of these results are doubtful; see the notes after them.", "work_of_adhesion_J_per_m2": 3.71, "work_to_part_J_per_m2": 4.74, "work_to_part_before_sides_relax_J_per_m2": 5.8, "work_to_part_by_PET_MAD_J_per_m2": 4.35, "given_back_as_sides_relax_J_per_m2": {"film": 1.05, "ceramic": 0.01}, "contact_angle_degrees": 0, "metal_surface_energy_J_per_m2": 1.85, "ceramic_surface_energy_mean_of_both_faces_J_per_m2": 3.96, "first_layer_above_highest_ceramic_atom_angstrom": 1.94, "first_layer_to_nearest_ceramic_atom": {"Cu–Ta": {"least_angstrom": 2.57, "mean_angstrom": 2.65, "film_atoms": 13, "film_atoms_near_the_least": 13, "near_means_within_angstrom": 0.35}, "Cu–N": {"least_angstrom": 3.04, "mean_angstrom": 3.58, "film_atoms": 13, "film_atoms_near_the_least": 3, "near_means_within_angstrom": 0.35}}, "in_the_top_angstrom_of_a_cell_of_the_bare_face": "2 Ta", "area_angstrom2": 70.0, "film_principal_strains": [-0.01, -0.01], "angle_as_laid_between_film_shortest_in_plane_bond_and_face_shortest_repeat_degrees": 16.1, "k_mesh": [3, 3, 1], "crystals": ["TaN is indexed in P-62m, with a = 5.189 Å, c = 2.904 Å, as DFT relaxed it. It started from the Crystallography Open Database's entry 2106407, which PET-MAD relaxed first."], "structure_relaxed_by_PET_MAD": {"cell_angstrom": [[-7.784, -4.494, 0.0], [0.0, -8.988, 0.0], [0.0, 0.0, 26.581]], "elements": ["Ta", "Ta", "Ta", "N", "N", "N", "N", "N", "N", "N", "N", "N", "Ta", "Ta", "Ta", "Ta", "Ta", "Ta", "Ta", "Ta", "Ta", "N", "N", "N", "N", "N", "N", "N", "N", "N", "Ta", "Ta", "Ta", "Ta", "Ta", "Ta", "Ta", "Ta", "Ta", "N", "N", "N", "N", "N", "N", "N", "N", "N", "Ta", "Ta", "Ta", "Ta", "Ta", "Ta", "Cu", "Cu", "Cu", "Cu", "Cu", "Cu", "Cu", "Cu", "Cu", "Cu", "Cu", "Cu", "Cu", "Cu", "Cu", "Cu", "Cu", "Cu", "Cu", "Cu", "Cu", "Cu", "Cu", "Cu", "Cu", "Cu", "Cu", "Cu", "Cu", "Cu", "Cu", "Cu", "Cu", "Cu", "Cu", "Cu", "Cu", "Cu", "Cu", "Cu", "Cu", "Cu", "Cu", "Cu", "Cu", "Cu", "Cu", "Cu", "Cu", "Cu", "Cu", "Cu"], "positions_angstrom": [[-5.189, -8.988, 5.5], [-2.595, -4.494, 5.5], [-0.0, -0.0, 5.5], [-3.256, -8.988, 5.515], [-0.662, -4.494, 5.515], [-5.851, -4.494, 5.515], [-3.562, -6.168, 5.515], [-0.967, -1.674, 5.515], [-6.156, -10.662, 5.515], [-6.156, -7.314, 5.515], [-3.561, -2.82, 5.515], [-0.967, -7.314, 5.515], [-5.189, -5.992, 6.701], [-2.595, -1.498, 6.701], [-0.0, -5.992, 6.701], [-2.595, -7.49, 6.701], [-0.0, -2.996, 6.701], [-5.189, -2.996, 6.701], [-5.189, -8.988, 8.281], [-2.594, -4.494, 8.281], [0.0, 0.0, 8.281], [-3.151, -8.988, 8.281], [-0.557, -4.494, 8.281], [-5.746, -4.494, 8.281], [-3.613, -6.259, 8.281], [-1.019, -1.765, 8.281], [-6.208, -10.752, 8.281], [-6.208, -7.223, 8.281], [-3.613, -2.729, 8.281], [-1.019, -7.223, 8.281], [-5.192, -5.99, 9.735], [-2.598, -1.503, 9.742], [0.0, -5.992, 9.717], [-2.598, -7.49, 9.723], [0.002, -2.994, 9.731], [-5.191, -3.0, 9.737], [-5.193, -8.994, 11.217], [-2.588, -4.491, 11.222], [-0.012, -0.005, 11.221], [-3.163, -8.995, 11.202], [-0.55, -4.488, 11.167], [-5.772, -4.499, 11.205], [-3.614, -6.238, 11.184], [-1.02, -1.768, 11.205], [-6.206, -10.754, 11.174], [-6.196, -7.231, 11.19], [-3.622, -2.751, 11.216], [-1.024, -7.224, 11.164], [-5.193, -5.999, 12.648], [-2.62, -1.52, 12.667], [-7.792, -10.497, 12.607], [-2.615, -7.481, 12.614], [0.013, -3.002, 12.648], [-5.227, -11.997, 12.657], [-9.9, -18.064, 13.752], [-11.549, -20.078, 14.832], [-6.219, -16.186, 14.883], [-10.457, -22.377, 14.901], [-7.775, -18.048, 14.916], [-5.337, -18.126, 13.78], [-11.872, -15.324, 14.922], [-9.087, -20.225, 14.89], [-6.606, -20.325, 14.839], [-4.093, -13.156, 14.846], [-8.297, -22.341, 13.739], [-6.331, -13.832, 14.826], [-8.982, -15.653, 14.866], [-11.133, -16.317, 16.958], [-5.21, -13.508, 16.984], [-7.074, -15.193, 16.914], [-4.678, -15.913, 16.998], [-8.78, -16.974, 16.949], [-6.39, -17.665, 16.921], [-11.82, -22.815, 16.923], [-10.547, -18.706, 16.768], [-8.144, -19.396, 16.986], [-5.732, -20.084, 17.011], [-10.048, -21.084, 16.981], [-7.642, -12.789, 16.756], [-9.442, -14.506, 16.967], [-4.41, -10.726, 19.025], [-6.206, -12.455, 19.025], [-8.002, -14.183, 19.025], [-5.608, -14.875, 19.025], [-9.799, -15.912, 19.025], [-7.404, -16.603, 19.025], [-5.009, -17.294, 19.025], [-11.595, -17.64, 19.025], [-9.2, -18.331, 19.025], [-6.805, -19.023, 19.025], [-10.996, -20.06, 19.025], [-8.601, -20.751, 19.025], [-10.397, -22.48, 19.025], [-10.198, -17.294, 21.081], [-11.994, -19.023, 21.081], [-6.007, -16.257, 21.081], [-11.395, -21.442, 21.081], [-7.803, -17.986, 21.081], [-5.408, -18.677, 21.081], [-10.797, -14.875, 21.081], [-9.599, -19.714, 21.081], [-7.204, -20.406, 21.081], [-4.809, -12.109, 21.081], [-9.0, -22.134, 21.081], [-6.605, -13.838, 21.081], [-8.402, -15.566, 21.081]]}, "structure_relaxed_by_DFT": {"cell_angstrom": [[-7.784, -4.494, 0.0], [0.0, -8.988, 0.0], [0.0, 0.0, 26.581]], "elements": ["Ta", "Ta", "Ta", "N", "N", "N", "N", "N", "N", "N", "N", "N", "Ta", "Ta", "Ta", "Ta", "Ta", "Ta", "Ta", "Ta", "Ta", "N", "N", "N", "N", "N", "N", "N", "N", "N", "Ta", "Ta", "Ta", "Ta", "Ta", "Ta", "Ta", "Ta", "Ta", "N", "N", "N", "N", "N", "N", "N", "N", "N", "Ta", "Ta", "Ta", "Ta", "Ta", "Ta", "Cu", "Cu", "Cu", "Cu", "Cu", "Cu", "Cu", "Cu", "Cu", "Cu", "Cu", "Cu", "Cu", "Cu", "Cu", "Cu", "Cu", "Cu", "Cu", "Cu", "Cu", "Cu", "Cu", "Cu", "Cu", "Cu", "Cu", "Cu", "Cu", "Cu", "Cu", "Cu", "Cu", "Cu", "Cu", "Cu", "Cu", "Cu", "Cu", "Cu", "Cu", "Cu", "Cu", "Cu", "Cu", "Cu", "Cu", "Cu", "Cu", "Cu", "Cu", "Cu"], "positions_angstrom": [[-5.189, -8.988, 5.5], [-2.595, -4.494, 5.5], [-0.0, -0.0, 5.5], [-3.256, -8.988, 5.515], [-0.662, -4.494, 5.515], [-5.851, -4.494, 5.515], [-3.562, -6.168, 5.515], [-0.967, -1.674, 5.515], [-6.156, -10.662, 5.515], [-6.156, -7.314, 5.515], [-3.561, -2.82, 5.515], [-0.967, -7.314, 5.515], [-5.189, -5.992, 6.701], [-2.595, -1.498, 6.701], [-0.0, -5.992, 6.701], [-2.595, -7.49, 6.701], [-0.0, -2.996, 6.701], [-5.189, -2.996, 6.701], [-5.189, -8.988, 8.281], [-2.594, -4.494, 8.281], [0.0, 0.0, 8.281], [-3.151, -8.988, 8.281], [-0.557, -4.494, 8.281], [-5.746, -4.494, 8.281], [-3.613, -6.259, 8.281], [-1.019, -1.765, 8.281], [-6.208, -10.752, 8.281], [-6.208, -7.223, 8.281], [-3.613, -2.729, 8.281], [-1.019, -7.223, 8.281], [-5.19, -5.988, 9.714], [-2.595, -1.501, 9.718], [0.003, -5.991, 9.701], [-2.598, -7.491, 9.706], [0.002, -2.992, 9.71], [-5.187, -2.999, 9.716], [-5.19, -8.988, 11.192], [-2.584, -4.487, 11.207], [-0.007, -0.003, 11.199], [-3.158, -8.994, 11.171], [-0.545, -4.488, 11.14], [-5.766, -4.5, 11.175], [-3.611, -6.234, 11.159], [-1.016, -1.769, 11.173], [-6.204, -10.749, 11.153], [-6.199, -7.228, 11.162], [-3.619, -2.742, 11.186], [-1.022, -7.223, 11.14], [-5.188, -6.008, 12.613], [-2.607, -1.513, 12.618], [-7.791, -10.496, 12.57], [-2.616, -7.475, 12.575], [0.014, -3.008, 12.603], [-5.227, -11.998, 12.608], [-9.875, -18.02, 13.753], [-11.553, -20.125, 14.771], [-6.238, -16.176, 14.823], [-10.504, -22.396, 14.822], [-7.716, -18.073, 14.836], [-5.203, -18.061, 13.763], [-11.856, -15.396, 14.817], [-9.097, -20.222, 14.819], [-6.616, -20.355, 14.763], [-4.152, -13.233, 14.756], [-8.342, -22.353, 13.708], [-6.382, -13.84, 14.773], [-8.997, -15.678, 14.801], [-11.13, -16.329, 16.852], [-5.222, -13.504, 16.899], [-7.085, -15.192, 16.839], [-4.687, -15.916, 16.909], [-8.784, -16.989, 16.855], [-6.393, -17.657, 16.848], [-11.817, -22.828, 16.825], [-10.569, -18.724, 16.699], [-8.15, -19.39, 16.891], [-5.729, -20.07, 16.907], [-10.049, -21.093, 16.887], [-7.64, -12.776, 16.711], [-9.44, -14.507, 16.869], [-4.411, -10.727, 18.918], [-6.208, -12.455, 18.918], [-8.004, -14.184, 18.918], [-5.609, -14.875, 18.918], [-9.8, -15.912, 18.918], [-7.405, -16.603, 18.918], [-5.01, -17.295, 18.918], [-11.596, -17.64, 18.918], [-9.201, -18.332, 18.918], [-6.806, -19.023, 18.918], [-10.997, -20.06, 18.918], [-8.602, -20.751, 18.918], [-10.399, -22.48, 18.918], [-10.199, -17.295, 20.974], [-11.995, -19.023, 20.974], [-6.008, -16.258, 20.974], [-11.396, -21.443, 20.974], [-7.804, -17.986, 20.974], [-5.409, -18.677, 20.974], [-10.798, -14.875, 20.974], [-9.6, -19.714, 20.974], [-7.205, -20.406, 20.974], [-4.81, -12.109, 20.974], [-9.002, -22.134, 20.974], [-6.607, -13.838, 20.974], [-8.403, -15.566, 20.974]]}, "work_of_adhesion_is_capped": "The calculated work to part is larger than the metal's own work of cohesion, so the work of adhesion is the latter. The work to part is the interface's, and a margin of under about 0.1 J/m² doesn't settle which would break first.", "notes_on_the_results": {"warnings": ["The first layer's atoms have moved sideways against one another by 0.7 Å in rms, so that layer has turned or rearranged under the rest of the film, and the results are for that structure. In PET-MAD this placing takes 4.35 J/m² to part, against a median of 4.27 for all 16.", "The first layer has been pulled out of shape. For 1 of its 13 Cu, the nearest atom of the film's other layers is 3.29 Å away, against 2.51 Å as it was laid. Parting the film just behind that layer wasn't calculated."]}, "run_times": ["search of a film's placings with PET-MAD (106 atoms): 106 s on 16 vCPUs (AMD EPYC).", "r²SCAN+rVV10 relaxation of a slab, 6 runs (52 to 106 atoms): 44 to 1,434 s each on 16 vCPUs (AMD EPYC, Intel Xeon)."]}